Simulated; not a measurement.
{"material": "amorphous SiO₂/largely crystalline HfO₂ with an oxide layer of 50% P and 50% Y", "family": "dipole layers between amorphous silica and largely crystalline hafnia", "design": {"dopant": "P", "codopant": "Y", "share": 50}, "added_cations_1e14_per_cm2": {"P": 3.63, "Y": 3.63}, "method": "Learned potentials made this structure. NEP89 quenched the two films, and PET-MAD relaxed them, and then, with every mass set to 25 u, melted the middle of the stack at 5000 K, held it at 3200 K for 4.5 ps, cooled it to 1400 K in 9 ps and then to 100 K, and relaxed it. r²SCAN at 500 eV (PAW, Γ point, dipole correction) then relaxed it for up to 12 steps, towards 0.12 eV/Å. Atoms tagged 0 stayed where the potentials put them, and those tagged 2 moved as one body. A threshold shift is the vacuum step of a blank, which is the same stack with a layer of HfO₂, less this stack's. In trials with P alone, no chain of bonds joined the silica to the hafnia in 3 of 16 cells. The shift of such a cell is that of two separate faces with the oxide between them, and not of a bonded gate stack.", "check_against_measurements": "This method missed its check: for six elements, differences between mean shifts were 0.32 V off, where 0.25 was allowed and predicting no change gives 0.44. That supports a large change's direction, and not its size. The other quantities are unchecked. No measured shift was compared for P. Measured with Y alone, in other stacks: −0.14 V for 0.1 nm of its oxide, and −0.22 V for 0.7 nm (Zheng et al., IEEE Transactions on Electron Devices, 2022).", "limits": "There is no silicon channel, gate metal or fixed charge, and the layer was put at the interface by hand. The potentials have no explicit long-range electrostatics. PET-MAD's energies favour large dipoles more than r²SCAN's do, so it probably exaggerates differences between layers. The slab's free faces can set its gap.", "note": "This is one small glass. Its step scatters by about 0.8 V from glass to glass, so only the mean of many is a prediction. A state's shares are as the DFT code divides it among the atoms, and another division would give other shares.", "caution": "Some of these results are doubtful; see the notes after them.", "zero_of_the_shifts": "The blank only adds HfO₂ to HfO₂, which should shift nothing, yet its vacuum step lies 0.26 ± 0.05 V from that of the stack with no layer, for an unknown cause. So the zero of these shifts is unsure by about that much, and those from the blank were mostly more negative than the measured ones.", "threshold_shift_of_all_cells_V": {"mean": -0.352, "standard_error": 0.103, "cells": 126, "mean_from_the_stack_with_no_layer": -0.091}, "r2SCAN": {"vacuum_step_hafnia_less_silica_eV": -3.047, "slab_gap_eV": 2.914, "highest_filled_state_shares": {"O": 0.95, "Si": 0.03, "Hf": 0.0, "P": 0.0, "Y": 0.01}, "lowest_empty_state_shares": {"O": 0.4, "Si": 0.0, "Hf": 0.59, "P": 0.0, "Y": 0.0}, "threshold_shift_V": 1.664, "largest_force_left_eV_per_angstrom": 0.123, "dopants": {"P": {"effective_coordination_number": 3.95, "oxygen_bond_angstrom": 1.546, "share_of_its_oxygens_on_Si": 0.12, "share_of_its_oxygens_on_Hf": 0.56}, "Y": {"effective_coordination_number": 5.22, "oxygen_bond_angstrom": 2.247, "share_of_its_oxygens_on_Si": 0.17, "share_of_its_oxygens_on_Hf": 0.62}}, "Si_O_Si_bridges": 45, "oxygens_on_one_Si": 6, "O_O_bonds": 0}, "structure_from_the_learned_potentials": {"cell_angstrom": [10.5, 10.5, 30.0], "elements": "O O O O O O O O Si O Si O O O Si O Si O O Si O Si O O Si Si Si O O O Si O O O Si O Si O O O Si O O O O O O O O Si Si Si Si O Si O O O O Si O O Si O Si O Si O O O Si Si Hf O O Hf Hf O O O O Hf O O O O O Hf O Hf O O O O Hf O O Hf O Hf O Hf O O O O O O Hf O O O O Hf Hf Hf O Hf O O Hf O O O Hf O Hf O O O Hf Hf O O Hf O Hf O O O Hf O Hf O O O P O O O O O O P O O O O P O P Y O O Y Y Y O", "tags": "001010101101101100101000000111100101010101101000101000101111001110101011212122221212212111121121211212122211222212112122112122122122112111121211111111111111111111111111", "positions_angstrom": [[5.346, 7.885, 5.63], [6.791, 5.822, 6.031], [9.977, 10.357, 12.807], [0.037, 2.566, 6.846], [6.873, 6.484, 12.261], [3.437, 4.273, 8.265], [9.074, 5.515, 12.891], [1.665, 0.792, 5.878], [5.39, 9.606, 11.237], [6.832, 1.913, 10.216], [1.586, 2.216, 6.64], [7.16, 4.971, 9.942], [0.78, 9.456, 10.756], [2.336, 8.826, 7.376], [7.652, 0.587, 9.736], [1.686, 3.43, 9.969], [7.77, 0.373, 6.478], [4.191, 5.452, 6.006], [4.785, 5.435, 11.081], [1.474, 7.513, 7.853], [5.489, 3.182, 12.092], [8.383, 5.905, 6.3], [7.542, 0.557, 8.074], [5.347, 9.317, 7.826], [9.937, 8.491, 6.09], [5.214, 8.133, 8.941], [2.143, 9.734, 6.015], [0.558, 4.201, 12.194], [5.328, 8.73, 12.562], [4.377, 8.948, 10.077], [10.472, 0.256, 11.314], [5.153, 6.782, 8.025], [8.458, 3.424, 8.165], [2.981, 3.409, 12.171], [2.932, 2.97, 9.08], [4.921, 0.63, 11.579], [5.375, 6.476, 6.428], [5.999, 9.758, 15.528], [8.534, 5.994, 7.925], [2.489, 7.797, 12.058], [9.028, 3.075, 6.667], [6.786, 7.466, 17.203], [9.668, 4.9, 10.155], [8.937, 9.77, 6.179], [0.181, 6.888, 11.428], [9.098, 7.178, 5.553], [3.725, 9.862, 5.574], [1.899, 6.135, 7.073], [6.859, 9.861, 10.462], [8.52, 4.809, 9.035], [8.06, 6.693, 13.331], [2.922, 4.879, 6.834], [5.168, 9.394, 6.198], [10.449, 7.977, 7.544], [9.684, 9.36, 14.021], [0.84, 8.941, 5.311], [6.313, 7.433, 9.96], [9.211, 0.599, 10.298], [3.994, 6.618, 15.972], [1.524, 3.097, 11.54], [6.382, 10.398, 5.765], [2.355, 1.893, 8.026], [1.358, 7.917, 10.942], [4.223, 2.408, 9.844], [4.343, 4.339, 12.292], [8.192, 1.866, 5.97], [5.375, 2.044, 10.939], [2.261, 3.598, 6.042], [1.747, 7.374, 9.434], [8.988, 4.465, 5.815], [10.123, 5.395, 11.648], [6.282, 6.045, 10.788], [3.922, 2.428, 24.264], [8.406, 2.308, 19.104], [2.632, 4.181, 24.634], [1.93, 0.603, 19.203], [1.256, 4.18, 23.164], [0.134, 9.43, 22.868], [7.914, 5.923, 22.674], [7.908, 9.425, 22.673], [0.665, 8.846, 14.796], [3.918, 9.428, 24.265], [4.921, 4.608, 17.199], [5.387, 5.929, 22.866], [5.072, 7.678, 24.685], [3.576, 4.183, 20.172], [2.66, 9.428, 22.682], [9.823, 2.453, 20.673], [8.458, 9.402, 19.097], [9.96, 5.959, 20.637], [5.73, 2.463, 18.952], [7.878, 7.677, 24.626], [6.062, 5.998, 19.321], [3.106, 9.054, 15.439], [1.255, 7.681, 23.166], [5.942, 4.122, 21.117], [2.627, 0.678, 24.636], [1.923, 7.728, 19.175], [0.877, 7.726, 20.998], [3.924, 5.928, 24.262], [5.949, 1.954, 15.814], [6.507, 4.179, 23.159], [5.853, 9.256, 19.113], [10.319, 7.681, 24.689], [5.074, 4.178, 24.687], [2.63, 7.681, 24.637], [7.353, 6.552, 14.84], [3.179, 9.394, 18.877], [9.167, 9.428, 24.257], [2.664, 5.932, 22.681], [0.136, 2.43, 22.868], [5.383, 9.43, 22.869], [8.692, 6.202, 19.084], [9.168, 2.429, 24.258], [4.71, 2.485, 20.778], [4.623, 2.597, 17.314], [5.07, 0.679, 24.689], [9.894, 9.414, 20.771], [7.877, 0.681, 24.622], [10.317, 0.679, 24.686], [7.32, 7.635, 19.497], [6.043, 0.75, 21.002], [7.88, 4.181, 24.635], [6.021, 7.72, 21.123], [6.5, 0.68, 23.157], [7.91, 2.437, 22.674], [4.53, 9.391, 20.606], [0.139, 5.931, 22.873], [10.321, 4.177, 24.688], [0.917, 0.63, 21.013], [1.253, 0.68, 23.164], [9.168, 5.927, 24.26], [3.549, 0.777, 20.5], [3.651, 6.556, 18.367], [6.502, 7.68, 23.156], [0.566, 9.438, 19.088], [1.834, 4.009, 19.139], [3.525, 7.601, 20.613], [0.96, 5.875, 19.153], [2.662, 2.426, 22.682], [4.735, 5.915, 20.718], [5.384, 2.43, 22.868], [7.348, 0.662, 19.392], [8.912, 4.233, 20.689], [4.256, 5.25, 13.585], [8.848, 7.704, 20.973], [3.74, 5.628, 17.09], [1.469, 7.987, 17.051], [4.838, 0.472, 17.284], [0.626, 2.36, 19.089], [8.846, 0.644, 20.867], [7.372, 0.456, 17.285], [2.501, 4.71, 17.167], [7.805, 6.584, 16.356], [9.124, 7.339, 16.475], [8.949, 10.089, 15.218], [1.266, 10.412, 16.703], [2.955, 2.25, 18.318], [1.683, 9.108, 15.979], [0.912, 4.098, 21.019], [6.132, 0.509, 16.342], [7.488, 4.34, 18.896], [0.922, 1.576, 11.578], [8.894, 8.078, 13.42], [3.959, 7.407, 13.488], [9.52, 9.408, 17.088], [4.742, 8.605, 17.091], [7.799, 5.146, 16.834]]}, "structure_after_r2SCAN": {"cell_angstrom": [10.5, 10.5, 30.0], "elements": "O O O O O O O O Si O Si O O O Si O Si O O Si O Si O O Si Si Si O O O Si O O O Si O Si O O O Si O O O O O O O O Si Si Si Si O Si O O O O Si O O Si O Si O Si O O O Si Si Hf O O Hf Hf O O O O Hf O O O O O Hf O Hf O O O O Hf O O Hf O Hf O Hf O O O O O O Hf O O O O Hf Hf Hf O Hf O O Hf O O O Hf O Hf O O O Hf Hf O O Hf O Hf O O O Hf O Hf O O O P O O O O O O P O O O O P O P Y O O Y Y Y O", "tags": "001010101101101100101000000111100101010101101000101000101111001110101011212122221212212111121121211212122211222212112122112122122122112111121211111111111111111111111111", "positions_angstrom": [[5.346, 7.885, 5.63], [6.791, 5.822, 6.031], [9.819, 10.35, 12.724], [0.037, 2.566, 6.846], [6.655, 6.234, 12.142], [3.437, 4.273, 8.265], [8.973, 5.537, 12.876], [1.665, 0.792, 5.878], [5.409, 9.599, 11.202], [6.806, 1.902, 10.223], [1.586, 2.216, 6.64], [7.096, 4.895, 9.839], [0.711, 9.447, 10.738], [2.336, 8.826, 7.376], [7.63, 0.597, 9.705], [1.671, 3.43, 9.969], [7.77, 0.373, 6.478], [4.191, 5.452, 6.006], [4.641, 5.298, 10.875], [1.474, 7.513, 7.853], [5.434, 3.168, 12.098], [8.383, 5.905, 6.3], [7.542, 0.557, 8.074], [5.347, 9.317, 7.826], [9.937, 8.491, 6.09], [5.214, 8.133, 8.941], [2.143, 9.734, 6.015], [0.492, 4.184, 12.203], [5.416, 8.685, 12.499], [4.371, 8.953, 10.067], [10.408, 0.258, 11.26], [5.153, 6.782, 8.025], [8.458, 3.424, 8.165], [2.91, 3.355, 12.196], [2.932, 2.97, 9.08], [4.933, 0.606, 11.598], [5.375, 6.476, 6.428], [5.266, 9.451, 15.287], [8.534, 5.994, 7.925], [2.479, 7.878, 12.012], [9.028, 3.075, 6.667], [6.21, 7.203, 16.969], [9.625, 4.939, 10.184], [8.937, 9.77, 6.179], [0.186, 6.885, 11.5], [9.098, 7.178, 5.553], [3.725, 9.862, 5.574], [1.899, 6.135, 7.073], [6.86, 9.847, 10.415], [8.52, 4.809, 9.035], [7.81, 6.624, 13.15], [2.922, 4.879, 6.834], [5.168, 9.394, 6.198], [10.449, 7.977, 7.544], [9.256, 9.323, 13.789], [0.84, 8.941, 5.311], [6.275, 7.392, 9.966], [9.187, 0.627, 10.24], [3.536, 6.305, 15.868], [1.462, 3.082, 11.526], [6.382, 10.398, 5.765], [2.355, 1.893, 8.026], [1.317, 7.925, 10.923], [4.193, 2.383, 9.87], [4.264, 4.312, 12.19], [8.192, 1.866, 5.97], [5.356, 2.023, 10.946], [2.261, 3.598, 6.042], [1.71, 7.356, 9.441], [8.988, 4.465, 5.815], [10.078, 5.407, 11.675], [6.143, 5.921, 10.628], [3.088, 2.084, 23.959], [7.684, 1.974, 18.758], [1.8, 3.837, 24.329], [1.225, 0.231, 18.91], [0.423, 3.836, 22.859], [-0.699, 9.086, 22.562], [7.081, 5.579, 22.368], [7.075, 9.081, 22.368], [0.074, 8.665, 14.712], [3.085, 9.084, 23.959], [4.62, 4.295, 17.025], [4.554, 5.585, 22.561], [4.239, 7.334, 24.38], [2.812, 3.835, 19.91], [1.827, 9.084, 22.376], [9.057, 2.121, 20.329], [7.75, 9.124, 18.814], [9.247, 5.607, 20.29], [4.995, 2.137, 18.646], [7.045, 7.333, 24.32], [5.486, 5.646, 19.087], [2.543, 8.888, 15.278], [0.422, 7.337, 22.861], [5.133, 3.778, 20.84], [1.794, 0.334, 24.33], [1.237, 7.362, 18.923], [0.128, 7.349, 20.697], [3.091, 5.584, 23.957], [5.196, 1.668, 15.527], [5.674, 3.836, 22.854], [5.163, 8.949, 18.846], [9.486, 7.337, 24.384], [4.241, 3.835, 24.381], [1.797, 7.337, 24.332], [6.988, 6.564, 14.606], [2.51, 9.032, 18.635], [8.334, 9.084, 23.952], [1.831, 5.588, 22.375], [-0.697, 2.087, 22.563], [4.55, 9.086, 22.564], [8.044, 5.896, 18.757], [8.336, 2.085, 23.952], [3.956, 2.139, 20.429], [3.837, 2.347, 17.005], [4.237, 0.336, 24.383], [9.155, 9.097, 20.452], [7.044, 0.337, 24.316], [9.484, 0.335, 24.38], [6.656, 7.328, 19.215], [5.289, 0.411, 20.71], [7.047, 3.838, 24.329], [5.28, 7.396, 20.812], [5.667, 0.336, 22.851], [7.077, 2.093, 22.368], [3.81, 9.049, 20.342], [-0.694, 5.587, 22.568], [9.488, 3.834, 24.382], [0.134, 0.275, 20.706], [0.42, 0.336, 22.859], [8.335, 5.583, 23.954], [2.796, 0.406, 20.27], [3.079, 6.054, 18.232], [5.67, 7.336, 22.85], [-0.129, 9.043, 18.812], [1.126, 3.635, 18.851], [2.793, 7.254, 20.367], [0.307, 5.503, 18.79], [1.829, 2.082, 22.377], [4.04, 5.565, 20.361], [4.551, 2.086, 22.563], [6.584, 0.354, 19.102], [8.154, 3.906, 20.339], [4.172, 5.302, 13.423], [8.121, 7.366, 20.694], [3.379, 5.24, 16.914], [1.035, 7.657, 16.821], [4.109, 0.211, 17.026], [-0.098, 1.999, 18.773], [8.07, 0.33, 20.582], [6.64, 0.168, 16.983], [2.277, 4.12, 16.867], [7.326, 6.451, 16.125], [8.598, 7.257, 16.379], [8.4, 10.033, 14.92], [0.707, 10.129, 16.635], [2.276, 1.878, 18.146], [1.132, 8.852, 15.835], [0.149, 3.756, 20.69], [5.381, 0.233, 16.064], [6.822, 4.039, 18.391], [0.857, 1.562, 11.58], [8.502, 8.081, 13.104], [3.964, 7.441, 13.364], [8.835, 9.355, 16.811], [4.067, 8.327, 16.908], [7.363, 4.978, 16.462]]}, "notes_on_the_results": {"known_limit": "The melt's height was fixed by an assumed volume for each oxide, mostly near its crystal's, so the added thickness largely repeats that input, and says little about which volumes suit a glass. Also, the blank's own HfO₂ opens about two Si–O–Si bridges a cell, and leaves about four more oxygens on one Si, so a gain in bridges against the blank needn't mean that a layer makes any. "}, "run_times": ["melt and quench of 2 cells with the learned potential PET-MAD, 64 runs (168 atoms): 2,067 to 4,628 s each on 4 vCPUs (AMD EPYC, Intel Xeon).", "r²SCAN relaxation, 128 runs (168 atoms): 126 to 1,154 s each on 16 vCPUs (AMD EPYC, Intel Xeon).", "HSE06 single point, 4 runs (168 atoms): 426 to 1,003 s each on 16 vCPUs (AMD EPYC, Intel Xeon)."]}